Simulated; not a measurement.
{"formula": "Ti3PdZn2", "space_group": "P4mm", "property": "magnetic moments under pressure", "method": {"name": "r²SCAN, from cells of slightly less and more volume with the shape and atoms relaxed, at 0 K", "program": "dft", "known_error": "In our tests of r²SCAN on three strongly magnetic metals, the net moment's fall with pressure was within 12% of the measured one in two of them, but three times too small in YFe₂, and in 29 crystals whose d ln m/d ln V was 1 or more, another meta-GGA found no magnetic order in half, and typically differed by a factor of two in the rest."}, "caution": "The crystal's structure or ground state is in some doubt; see the notes after the results.", "values": {"log_moment_slope_with_log_volume": 3.68, "hydrostatic_bulk_modulus_GPa": 136}, "structure": {"cell": {"a": 3.194, "c": 9.078}, "sites": [["Ti", "1a", 0, 0, 0], ["Ti", "1a", 0, 0, 0.339], ["Ti", "1b", 0.5, 0.5, 0.522], ["Pd", "1b", 0.5, 0.5, 0.8437], ["Zn", "1a", 0, 0, 0.6875], ["Zn", "1b", 0.5, 0.5, 0.1697]], "relaxed_in": "r²SCAN", "starting_structure": "a calculated one from the Open Quantum Materials Database"}, "ground_state": {"method": "r²SCAN", "program": "dft", "energy_above_hull_meV_per_atom": 24, "magnetic_order": "ferromagnetic", "kind_of_order_is_decided_in_this_method": false}, "notes_on_the_results": {"notes": ["With 2% less and more volume (steps of 0.02 in ln V), and the shape and atoms relaxed, in the same magnetic order, the pressure changes by +2.84 and −2.60 GPa, which is a bulk modulus of 136 GPa. Each 1% of volume changes a by 0.30% and c by 0.39%.", "The integral of the spin density's size, which is 0.06 μB per atom, changes by −6.85% when squeezed and by +7.85% when stretched, so d ln m/d ln V is 3.68. The net moment changes by −0.012 and +0.014 μB per formula unit.", "The remaining notes are on the crystal's structure and ground state.", "The magnetic order is undecided, since the lowest states are too close to rank with confidence. DFT often gives a metal weak moments that the real one lacks, so this one's may not be real."]}, "run_times": {"this_property": ["r²SCAN relaxation in a fixed cell, 7 runs (6 atoms, 968 k-points, spin-polarised): from 12 s (2 steps) to 24 s (3 steps) on 16 vCPUs (AMD EPYC), summing to 2.2 min."]}}